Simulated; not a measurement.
{"formula": "Y4Mg3In", "space_group": "R-3m", "property": "electron–phonon coupling and superconductivity", "method": {"name": "Harmonic phonons and their coupling to the electrons by linear response in r²SCAN, without spin–orbit coupling, and then the isotropic Eliashberg equations, with an assumed μ* of 0.13, the conventional value (arXiv:cond-mat/9604124), which we take at the phonons' root mean square energy", "program": "dft", "known_error": "In our tests on 39 superconductors it gave 0.3 to 5.5 times the measured transition temperature, and typically 1.3 times, on 20 its λ was typically 1.5 times the value inferred from experiment, and a few metals that hardly superconduct, or don't, got transitions of up to 12 K."}, "notes": ["The mesh of phonons stands for a supercell 15 Å wide. The electrons' smearing of 0.4 eV, with which the phonons were calculated, can hide a weak charge-density wave. For the sums over the Fermi surface, the phonons and their coupling were interpolated onto a much denser mesh.", "A transition temperature of zero means that none was found down to 0.1 K."], "caution": "Some of these results are doubtful; see the notes after them.", "values": {"electron_phonon_coupling_lambda": 0.29, "lambda_by_the_element_that_moves": {"Y": 0.16, "Mg": 0.09, "In": 0.05}, "three_lowest_branches_share_of_lambda_percent": 21, "most_strongly_coupled_share_of_the_zone_that_gives_half_of_lambda_percent": 46, "superconducting_temperature_K": 0.0, "superconducting_temperature_at_other_mu_star_K": {"0.10": 0, "0.16": 0}, "superconducting_temperature_anisotropic_K": 0.0, "sommerfeld_coefficient_with_phonon_enhancement_mJ_per_K2_per_mol_of_formula_units": 22, "states_of_both_spins_at_fermi_level_per_eV_per_atom": 0.89, "plasma_energy_eV": 2.8, "root_mean_square_fermi_speed_1e6_m_per_s": 0.3, "coupling_weighted_logarithmic_mean_phonon_energy_meV": 13, "coupling_weighted_root_mean_square_phonon_energy_meV": 17, "lambda_times_mean_square_phonon_energy_meV2": 86, "phonon_energy_below_which_half_of_lambda_lies_meV": 13, "highest_phonon_energy_meV": 28}, "structure": {"cell": {"a": 5.357, "c": 26.298}, "sites": [["Y", "6c", 0, 0, 0.1257], ["Y", "6c", 0, 0, 0.3759], ["Mg", "3a", 0, 0, 0], ["Mg", "6c", 0, 0, 0.2532], ["In", "3b", 0, 0, 0.5]], "relaxed_in": "r²SCAN", "starting_structure": "a calculated one from the Alexandria database"}, "ground_state": {"method": "r²SCAN", "program": "dft", "energy_above_hull_meV_per_atom": 0, "magnetic_order": "none"}, "notes_on_the_results": {"notes": ["With an eighth of the points on the mesh for the Fermi surface, λ comes out 1% lower. The full mesh's density of states is within 3% of the converged one. The phonons' own mesh wasn't refined. At q = (0, 0, 1.5) and q = (0.5, 0, 0.5) in the reciprocal axes of the cell that is given, where a distortion would double the primitive cell, the phonons are merely interpolated, so an instability there could be missed."]}, "run_times": {"this_property": ["r²SCAN single point, 2 runs (8 atoms): 3 s (49 k-points) and 8 s (500 k-points) on 4 vCPUs (AMD EPYC).", "r²SCAN relaxation (8 atoms, 196 k-points, 2 steps): 8 s on 16 vCPUs (Intel Xeon).", "r²SCAN DFPT electron–phonon coupling with its ground state, Boltzmann resistivity and Eliashberg equations (8 atoms, 128 k-points, 16-point q-mesh, 3,456-point fine k- and q-mesh): 9.9 min on 60 vCPUs (AMD EPYC).", "Together these used 9.9 vCPU-hours."]}}